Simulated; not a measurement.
{"formula": "HgGeWO6", "space_group": "P312", "property": "effective masses", "method": {"name": "r²SCAN without spin–orbit coupling or phonons, as the bare bands' conductivity masses, averaged over each edge's carriers at 300 K", "program": "The DFT code and BoltzTraP2 26.3.1", "known_error": "In our tests against HSE06 with spin–orbit coupling, r²SCAN's mean masses were 8% off for the electrons of 12 semiconductors and 13% off for the holes of nine, which were mostly too light."}, "notes": ["A carrier's mass is the harmonic mean over directions.", "The distance to the next band is the least at one k-point, among the states within 0.1 eV of the edge.", "Spin–orbit coupling on its heavy atoms can change the masses markedly.", "Coordinates of k are in the reciprocal axes of the conventional cell.", "The remaining notes are on the crystal's structure and ground state.", "The gap in r²SCAN is typically 20 to 30% too narrow, by our tests."], "caution": "Some of these results are doubtful; see the notes after them.", "values": {"electron_mass_mₑ": 0.63, "electron_masses_by_direction_mₑ": {"in the ab plane": 0.53, "along c": 1.0}, "electron_density_of_states_mass_mₑ": 0.8, "effective_density_of_conduction_states_at_300_K_per_cm3": 1.8e+19, "conduction_bottom_at": "Γ", "distance_to_the_next_conduction_band_eV": 0.58, "hole_mass_mₑ": 1.0, "hole_masses_by_direction_mₑ": {"in the ab plane": 1.3, "along c": 0.71}, "hole_density_of_states_mass_mₑ": 1.7, "effective_density_of_valence_states_at_300_K_per_cm3": 5.4e+19, "valence_top_at": "near k = (0.34, 0.31, 0.15)", "distance_to_the_next_valence_band_eV": 0.49}, "structure": {"cell": {"a": 5.095, "c": 4.909}, "sites": [["Hg", "1a", 0, 0, 0], ["Ge", "1d", "1/3", "2/3", 0.5], ["W", "1f", "2/3", "1/3", 0.5], ["O", "6l", 0.004, 0.3807, 0.2872]], "relaxed_in": "r²SCAN", "starting_structure": "a calculated one from the Alexandria database"}, "ground_state": {"method": "r²SCAN", "program": "dft", "energy_above_hull_meV_per_atom": 100, "magnetic_order": "none"}, "notes_on_the_results": {"notes": ["With spin–orbit coupling the conduction bottom is at a point near k = (0.67, −0.33, 0.29), so the electrons' masses may differ from these."]}, "run_times": {"this_property": ["r²SCAN single point with band energies, 2 runs (9 atoms, 96 k-points): 6 s (bands at 1 k-point) and 10 s (bands at 70 k-points) on 4 vCPUs (Intel Xeon).", "r²SCAN single point with band energies, 4 runs (9 atoms, 96 k-points): from 10 s (bands at 241 k-points) to 21 s (bands at 320 k-points) on 16 vCPUs (Intel Xeon), summing to 55 s.", "BoltzTraP2, band interpolation and Boltzmann transport (9 atoms, 3 bands, 554 irreducible k-points): 12 s on 4 vCPUs (AMD EPYC).", "Together these used 17 vCPU-minutes."]}}